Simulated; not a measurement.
{"material": "ZrH on GaN(0001)", "family": "contacts to nitride semiconductors", "design": {"semiconductor": "GaN", "face": "(0001)", "contact": "ZrH"}, "name": "ZrH on GaN(0001)", "semiconductor": "GaN", "semiconductor_face": "(0001)", "contact": "ZrH", "contact_structure": "relaxed from COD 1540981", "contact_space_group": "P4_2/mmc", "spin": "none, so any magnetic order is left out", "terminating_element": null, "segregated_element": null, "method": "Periodic cells of alternating semiconductor and contact, each with two interfaces and its own orientation of the contact, which takes the strain. The learned potential PET-MAD chose each cell's endings and arrangement. Our DFT code then relaxed all but the semiconductor's middle in r²SCAN (PAW, 480 eV). A barrier joins r²SCAN's Fermi level to the bulk's HSE06 band edges through the electrostatic potential in that middle, with spin–orbit coupling in the valence edge. It is the named face's, and the interface energy is the mean of that face's and the opposite one's. The interface energy is against the bulk semiconductor and the strained contact, whose strain energy is the learned potential's, at the chemical potentials given, which are in the middle of any range that is left free, and against the pure element for any added atoms. That with no reservoir has each cell at the potentials that favour it least, of those that the two crystals allow. A relaxation has settled once its forces are under 0.12 eV/Å and the next step promises under 0.03 eV, or once they are under 0.35 eV/Å and two steps have gained under 0.03 eV.", "check_against_measurements": {"summary": "This method failed its comparison with measurements on such contacts. Against published electron barriers of 13 contacts on GaN and AlN, it was 1.16 eV off (root mean square), though studies of n-type and p-type layers differ by more than that among themselves. Within one study, the difference between two contacts was 1.00 eV off, which is worse than the 0.42 eV of predicting none. AlGaN₂, BN, most compounds and interface energies are unchecked. That comparison came before the search was made to favour stoichiometric faces, and a rerun of most of its cases was still worse than predicting none. The calculated gaps of GaN and AlN are 3.15 and 5.61 eV, against a measured 3.43 (Liu et al., MRS Proceedings) and 6.02 (Physical Review B 82, 075208, 2010). So these values are this method's, and aren't known to be a real contact's.", "properties": {}}, "notes": ["on this polar face the barrier is rough, as the potential's slope in the semiconductor's middle is followed in a straight line to the face", "every interface is clean and at 0 K; the search lets the outer 3 to 4 Å of each crystal mix, which for a reactive metal can take up most or all of the contact, as that may be only 11 Å thick", "the search is short and can miss the lowest arrangement, and the barriers have no image lowering or band bending", "the k-mesh is shifted to leave out the zone's centre, so states at a band's very edge aren't sampled; a negative barrier means that the Fermi level lies in the band, and its size is rough", "VASP supplied the band edges' small steps from the k-mesh to the true extrema, and the spin–orbit shift", "in choosing the cells, any more or less N than a stoichiometric face has was priced at whichever end of the semiconductor's range of chemical potentials favours it least", "the search could add or remove outer atoms, so the element that meets the contact needn't be the one that usually ends this face"], "caution": "Some of these results are doubtful; see the notes after them.", "electron_barrier_eV": -0.4, "hole_barrier_eV": 3.56, "hse06_band_gap_eV": 3.15, "interface_energy_J_per_m2": -0.74, "interface_energy_with_no_reservoir_J_per_m2": 0.23, "values_are": "means over the cells", "cells_without_a_result": 0, "barrier_standard_error_eV": 0.27, "barrier_standard_error_is": "from the 0.27 eV by which such a contact's cells usually scatter", "chemical_potentials_against_the_elements_eV": {"Ga": -0.65, "N": -0.65, "Zr": -0.49, "H": -0.49}, "cells": [{"contact_face": "(101)", "contact_strains_percent": [-1.9, -7.0], "area_angstrom2": 35.2, "formula": "H19Ga32N37Zr21", "electron_barrier_eV": -0.4, "hole_barrier_eV": 3.56, "interface_energy_J_per_m2": -0.74, "rough_electron_barrier_at_the_opposite_face_eV": 0.68, "depth_of_the_deepest_atom_whose_bonding_differs_from_the_bulks_angstrom": 5.5, "k_mesh": [6, 6, 1], "largest_force_eV_per_angstrom": 0.119, "relaxation_settled": true, "thickest_mixed_layer_angstrom": 1.4, "contact_atoms": 40, "contact_atoms_over_3.6_angstrom_from_the_semiconductors": 22, "structure_from_the_learned_potential": {"lattice_angstrom": [[6.377, 0.0, 0.0], [-3.188, 5.523, 0.0], [0.978, 0.223, 37.31]], "species": ["H", "H", "H", "H", "H", "N", "Zr", "Zr", "Zr", "Zr", "N", "N", "N", "N", "Ga", "Ga", "Ga", "Ga", "N", "N", "N", "N", "Ga", "Ga", "Ga", "Ga", "N", "N", "N", "N", "Ga", "Ga", "Ga", "Ga", "N", "N", "N", "N", "Ga", "Ga", "Ga", "Ga", "N", "N", "N", "N", "Ga", "Ga", "Ga", "Ga", "N", "N", "N", "N", "Ga", "Ga", "Ga", "Ga", "N", "N", "N", "N", "Ga", "Ga", "Ga", "Ga", "Ga", "Ga", "Ga", "N", "N", "N", "N", "Ga", "Zr", "N", "N", "N", "N", "Zr", "Zr", "Zr", "Zr", "H", "H", "H", "H", "Zr", "Zr", "Zr", "Zr", "H", "H", "H", "H", "Zr", "Zr", "Zr", "Zr", "H", "H", "H", "H", "Zr", "Zr", "Zr", "Zr", "H", "H"], "cartesian_positions_angstrom": [[-1.588, 4.599, -16.674], [1.602, 2.742, -15.054], [0.006, 3.624, -13.798], [3.192, 3.627, -13.799], [1.598, 0.931, -13.779], [4.78, 0.936, -13.575], [-1.589, 2.816, -12.822], [-3.148, 5.463, -12.829], [-0.035, 5.456, -12.827], [1.598, 2.751, -12.779], [4.788, 2.756, -10.681], [6.372, 0.007, -10.689], [3.202, 0.006, -10.688], [1.599, 2.757, -10.668], [-1.59, 4.606, -10.039], [0.001, 1.839, -10.031], [3.197, 1.839, -10.032], [1.599, 4.604, -10.035], [-1.591, 4.604, -8.109], [0.002, 1.842, -8.103], [3.192, 1.842, -8.103], [1.597, 4.603, -8.105], [1.597, 2.763, -7.453], [0.003, 0.001, -7.452], [3.191, 0.001, -7.453], [-1.592, 2.764, -7.453], [0.001, 0.0, -5.512], [4.784, 2.762, -5.513], [0.001, 5.523, -5.512], [1.595, 2.762, -5.512], [1.596, 4.603, -4.865], [3.19, 1.842, -4.865], [-1.593, 4.603, -4.864], [0.002, 1.842, -4.865], [1.594, 4.602, -2.917], [3.188, 1.841, -2.917], [-1.594, 4.602, -2.917], [0.0, 1.841, -2.917], [0.0, 0.0, -2.277], [4.783, 2.761, -2.277], [0.0, 5.522, -2.277], [1.594, 2.761, -2.277], [0.0, 0.0, -0.32], [4.783, 2.761, -0.32], [0.0, 5.522, -0.32], [1.594, 2.761, -0.32], [1.594, 4.602, 0.32], [3.188, 1.841, 0.32], [-1.594, 4.602, 0.32], [0.0, 1.841, 0.32], [1.594, 4.602, 2.277], [3.188, 1.841, 2.277], [-1.594, 4.602, 2.277], [0.0, 1.841, 2.277], [0.0, 0.0, 2.917], [4.783, 2.761, 2.917], [0.0, 5.522, 2.917], [1.594, 2.761, 2.917], [0.006, 0.004, 4.875], [4.787, 2.765, 4.874], [0.044, 5.549, 4.933], [1.53, 2.725, 4.916], [1.622, 4.543, 5.637], [3.149, 1.895, 5.637], [-1.564, 4.62, 5.178], [-0.061, 1.808, 5.611], [3.925, 2.319, 7.898], [2.372, 5.006, 7.904], [0.813, 2.318, 8.609], [-0.549, 1.53, 7.632], [-2.351, 4.172, 8.873], [0.948, 4.162, 9.209], [2.477, 1.508, 9.208], [2.485, -0.401, 9.688], [2.7, 3.395, 10.354], [2.543, -0.372, 11.806], [4.06, 2.505, 11.812], [1.098, 2.48, 11.827], [2.599, 5.024, 11.83], [-0.61, 1.504, 12.458], [0.947, 4.269, 12.908], [-2.177, 4.271, 12.997], [2.571, 1.462, 12.913], [4.342, 0.685, 13.757], [0.81, 0.699, 13.778], [0.99, 4.117, 14.946], [-2.224, 4.134, 15.015], [-0.616, 3.223, 15.753], [0.991, 0.479, 15.766], [4.157, 0.466, 15.747], [2.565, 3.238, 15.814], [4.179, 2.305, 16.572], [0.959, 2.316, 16.581], [4.175, 0.321, 17.785], [0.971, 0.325, 17.797], [2.569, 4.95, 18.61], [-0.616, 4.932, 18.556], [4.171, 2.161, 18.6], [0.978, 2.164, 18.604], [-2.22, 4.016, 19.398], [0.986, 4.017, 19.4], [4.221, 2.018, 20.659], [0.933, 2.019, 20.662], [-0.613, 1.123, 21.612], [2.576, 1.139, 21.402], [-2.215, 3.888, 21.423], [0.994, 3.888, 21.427], [1.056, 0.178, 22.23], [4.094, 0.176, 22.231]]}, "structure_relaxed_in_r2scan": {"lattice_angstrom": [[6.377, 0.0, 0.0], [-3.188, 5.523, 0.0], [1.026, 0.25, 37.374]], "species": ["H", "H", "H", "H", "H", "N", "Zr", "Zr", "Zr", "Zr", "N", "N", "N", "N", "Ga", "Ga", "Ga", "Ga", "N", "N", "N", "N", "Ga", "Ga", "Ga", "Ga", "N", "N", "N", "N", "Ga", "Ga", "Ga", "Ga", "N", "N", "N", "N", "Ga", "Ga", "Ga", "Ga", "N", "N", "N", "N", "Ga", "Ga", "Ga", "Ga", "N", "N", "N", "N", "Ga", "Ga", "Ga", "Ga", "N", "N", "N", "N", "Ga", "Ga", "Ga", "Ga", "Ga", "Ga", "Ga", "N", "N", "N", "N", "Ga", "Zr", "N", "N", "N", "N", "Zr", "Zr", "Zr", "Zr", "H", "H", "H", "H", "Zr", "Zr", "Zr", "Zr", "H", "H", "H", "H", "Zr", "Zr", "Zr", "Zr", "H", "H", "H", "H", "Zr", "Zr", "Zr", "Zr", "H", "H"], "cartesian_positions_angstrom": [[-1.672, 4.658, -16.775], [1.528, 2.799, -15.071], [-0.041, 3.646, -13.933], [3.193, 3.659, -13.847], [1.536, 0.96, -13.836], [4.677, 1.007, -13.604], [-1.515, 2.84, -12.798], [-3.2, 5.506, -12.827], [-0.014, 5.406, -12.841], [1.538, 2.795, -12.82], [4.78, 2.758, -10.655], [6.376, -0.0, -10.68], [3.19, 0.007, -10.686], [1.605, 2.754, -10.675], [-1.592, 4.607, -10.05], [0.008, 1.841, -10.064], [3.188, 1.838, -10.052], [1.592, 4.596, -10.072], [-1.591, 4.602, -8.094], [0.004, 1.838, -8.098], [3.191, 1.838, -8.093], [1.596, 4.6, -8.102], [1.597, 2.76, -7.467], [0.0, -0.001, -7.467], [3.193, -0.002, -7.464], [-1.59, 2.759, -7.468], [-0.001, 0.0, -5.507], [4.782, 2.762, -5.508], [-0.0, 5.522, -5.506], [1.593, 2.762, -5.507], [1.593, 4.602, -4.875], [3.188, 1.842, -4.876], [-1.595, 4.602, -4.876], [-0.001, 1.841, -4.876], [1.594, 4.602, -2.917], [3.188, 1.841, -2.917], [-1.594, 4.602, -2.917], [0.0, 1.841, -2.917], [0.0, 0.0, -2.277], [4.783, 2.761, -2.277], [0.0, 5.522, -2.277], [1.594, 2.761, -2.277], [0.0, 0.0, -0.32], [4.783, 2.761, -0.32], [0.0, 5.522, -0.32], [1.594, 2.761, -0.32], [1.594, 4.602, 0.32], [3.188, 1.841, 0.32], [-1.594, 4.602, 0.32], [0.0, 1.841, 0.32], [1.594, 4.602, 2.277], [3.188, 1.841, 2.277], [-1.594, 4.602, 2.277], [0.0, 1.841, 2.277], [0.0, 0.0, 2.917], [4.783, 2.761, 2.917], [0.0, 5.522, 2.917], [1.594, 2.761, 2.917], [0.002, 0.0, 4.857], [4.787, 2.764, 4.858], [0.035, 5.539, 4.916], [1.523, 2.717, 4.905], [1.617, 4.541, 5.633], [3.15, 1.888, 5.633], [-1.574, 4.614, 5.21], [-0.076, 1.795, 5.616], [3.936, 2.293, 7.884], [2.373, 4.998, 7.884], [0.831, 2.299, 8.604], [-0.554, 1.506, 7.636], [-2.337, 4.156, 8.745], [0.969, 4.15, 9.126], [2.502, 1.497, 9.126], [2.512, -0.408, 9.648], [2.74, 3.403, 10.34], [2.543, -0.397, 11.738], [4.082, 2.472, 11.732], [1.126, 2.447, 11.719], [2.613, 4.998, 11.772], [-0.585, 1.5, 12.392], [0.956, 4.239, 12.829], [-2.159, 4.236, 12.957], [2.594, 1.46, 12.844], [4.315, 0.618, 13.628], [0.869, 0.64, 13.649], [1.003, 4.176, 14.888], [-2.22, 4.189, 14.963], [-0.598, 3.254, 15.678], [0.986, 0.536, 15.668], [4.166, 0.526, 15.656], [2.577, 3.287, 15.75], [4.185, 2.328, 16.546], [0.976, 2.338, 16.537], [4.14, 0.371, 17.709], [0.936, 0.362, 17.714], [2.54, 4.968, 18.549], [-0.663, 4.954, 18.496], [4.151, 2.176, 18.606], [0.951, 2.162, 18.58], [-2.239, 4.038, 19.383], [0.935, 4.027, 19.338], [4.195, 2.103, 20.667], [0.92, 2.092, 20.651], [-0.638, 1.212, 21.666], [2.555, 1.208, 21.457], [-2.233, 3.958, 21.462], [0.971, 3.968, 21.394], [1.018, 0.245, 22.312], [4.096, 0.231, 22.289]]}}], "notes_on_the_results": {"notes": ["in cell 1 one or more of the contact's atoms have at least four N neighbours, as in their nitride, which the mixed layer's thickness can miss; the barrier is that of this reacted interface", "in cell 1 the two interfaces together hold much more N than the semiconductor's formula gives, as the search could add and remove atoms; a real contact with less N to draw on could have another barrier", "at electron barriers under 0.29 eV the Fermi level is inside r²SCAN's own conduction band, whose electrons may hold the barrier up", "a negative interface energy may mean that the two crystals gain by reacting, or may come from where a free chemical potential was put in its range. The barrier is that of the arrangements found, and another search could give a different one", "the search could add or remove atoms at the chemical potentials given, as if from a reservoir, and the interface energy includes what that gained; had the two crystals been their only source, with pure elements left over, the same cells would give 0.23 J/m², or less if those elements reacted in turn"]}, "run_times": ["structure search with the learned potential PET-MAD (109 atoms): 503 s on 16 vCPUs (AMD EPYC).", "r²SCAN relaxation in our DFT code (109 atoms): 96 s on 16 vCPUs (Intel Xeon).", "r²SCAN single point in our DFT code (109 atoms): 1,028 s on 16 vCPUs (Intel Xeon)."]}